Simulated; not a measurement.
{"formula": "LiTl3Mn2Br9", "space_group": "P-3m1", "property": "Bader charges", "method": {"name": "r²SCAN+U+rVV10 (U = 1.7 eV on Mn), with Bader's analysis of the density", "program": "our DFT code", "known_error": "In our tests on over 100 crystals, our DFT code's and VASP's mean charges of an element differed by 0.01 e in the median, and by about 0.3 e at most, in perchlorates, where our DFT code's match a calculation with all the electrons."}, "notes": ["A Bader charge is not an oxidation state: in a salt it's usually smaller, and in an alloy it also counts how the atoms share the space.", "Our own script averages the atoms' charges, and gives any maximum of the density on a bond between two like atoms of a non-metal or metalloid to those atoms.", "Electrons between the atoms, as in an electride, count as an atom's unless the density has a maximum there.", "The values leave out spin–orbit coupling.", "The remaining notes are on the crystal's structure and ground state.", "r²SCAN+U+rVV10 can choose the wrong magnetic order, or give one to a crystal that really has none."], "caution": "The crystal's structure or ground state is in some doubt; see the notes after the results.", "values": {"mean_charges_e": {"Li": 0.9, "Tl": 0.76, "Mn": 1.4, "Br": -0.67}, "mean_basin_volumes_Å3": {"Li": 3.6, "Tl": 32.3, "Mn": 11.0, "Br": 33.4}}, "structure": {"cell": {"a": 7.348, "c": 9.04}, "sites": [["Li", "1a", 0, 0, 0], ["Tl", "1b", 0, 0, 0.5], ["Tl", "2d", "1/3", "2/3", 0.1441], ["Mn", "2d", "1/3", "2/3", 0.6727], ["Br", "3f", 0.5, 0, 0.5], ["Br", "6i", 0.1671, 0.8329, 0.8294]], "relaxed_in": "r²SCAN+U+rVV10 (U = 1.7 eV on Mn)", "starting_structure": "a calculated one from the Alexandria database"}, "ground_state": {"method": "r²SCAN+U+rVV10", "program": "our DFT code", "energy_above_hull_meV_per_atom": 62, "magnetic_order": "ferromagnetic"}, "notes_on_the_results": {"notes": ["The remaining notes are on the crystal's structure and ground state.", "The ground state's Fermi level lies about 0.3 eV below a gap of about 2.8 eV, with 1 hole between them for every 15 atoms.", "The crystal comes out as a metal with its U, which suits insulators: a U favours moments, and an order of charges or orbitals that would open a gap can be missed."]}, "run_times": {"this_property": ["Our DFT code, r²SCAN+U+rVV10 single point with Bader charges (15 atoms, 288 k-points, spin-polarised): 45 s on 16 vCPUs (Intel Xeon)."]}}